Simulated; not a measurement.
{"title": "Diffusion of H through orthorhombic MoN, as an interstitial", "series": ["H in conducting nitrides, between the sites", "Light impurities in orthorhombic MoN, between the sites"], "method": "Plane-wave PAW DFT in VASP 6.6.1, in a neutral periodic cell of the ideal crystal, of fixed size, with no spin–orbit coupling. The supercells have no spin, though PBEsol tested the guest's main structures for a moment. The learned potentials PET-OMat-S 1.0 and PET-MAD-S 1.6 proposed structures and shaped the optimiser's steps, and give none of the values. r²SCAN relaxed them with quicker settings: a coarse 2×2×2 k-mesh, a smearing of 0.2 eV, a cutoff of 400 eV, and softer PAW datasets, some with fewer semicore shells. Those also gave the guest's force constants, by central differences with the host held still. Its final energies are single points at 500 eV, with the recommended or harder datasets, on a 6×6×5 mesh in the coarse mesh's density (Harris's energy), extrapolated from a smearing of 0.1 eV to none. For those each structure was given any symmetry that it had within 0.1 Å, and stretched to those datasets' lattice, which was relaxed at 800 eV. r²SCAN+rVV10, PBEsol and RPBE gave single points at those structures on the coarse mesh, stretched to each one's own lattice (for r²SCAN+rVV10 only to first order, by the pressure), and take r²SCAN's correction for the mesh and its force constants. Each relaxed its own gases and elements.", "search": "Between them the potentials found 18 forms and tried 144 paths. r²SCAN's runs on those that could matter numbered 25 for single points, 8 for relaxations and 12 for searches for saddles. Each new saddle that converged was followed down to its ends. Twenty random cases were searched again, harder and from another seed but with the same potentials. They gave no path that was over 0.02 eV (1%) lower. The guest may push out a host atom that stays near, but the crystal has no other defect. In a real film, grain boundaries are often much faster than the lattice.", "definitions": "A migration barrier is the highest saddle of the lowest path found on which the guest can travel without end in those directions, over its lowest form. Directions are on the conventional cell's three axes. The diffusivity is a lone interstitial's, from harmonic transition-state theory for each hop found, summed over the crystal's network of them. It counts only the guest's own vibrations, and leaves out the host's, tunnelling, recrossing, expansion, melting and changes of phase. The theory fails where a barrier is under a few kT, and an error of 0.1 eV is 0.75 decades at 400 °C. The activation energy and D₀ are those of the tangent to ln D against 1/kT. The permeability is the interstitials' steady flux times a film's thickness, with 1 bar of each named gas on one side and no guest on the other. It assumes a dilute solution, surfaces in equilibrium with the gases, and that no compound of the guest forms, so under a reactive gas it's only a coefficient, to be scaled down to the guest's real activity. A relaxation volume is the defect's swelling of the crystal at a fixed shape: the rise in the cell's pressure times its volume, over the bulk modulus for an even scaling of the perfect crystal. A free crystal's can differ much where the crystal is anisotropic or its atoms shift under pressure, and a small one even in sign. The strain energy is roughly what the even swelling would release, and hasn't been taken off.", "known_errors": "The main method was set against measurements of hydrogen in compounds: 1 of its activation energies was off by 22% (0.10 eV too high). That had too few cases for a verdict. Any other quantity here is unchecked. In tests, a still finer mesh moved barriers by up to 0.04 eV (3%) in eight cases, harder datasets at 600 eV by up to 0.01 eV (1%) in six, and a self-consistent density by as much in five. The fine mesh's own correction can be 0.2 eV (about 10%), so the path that the coarse one chose may not be quite the lowest. The cell's size wasn't tested. Relaxation volumes come from the coarse mesh, and were up to 12% off for five interstitials, and probably about 20% for copper's vacancy, though one doubtful test gave 50%. A hop that seemed to lie well under the highest had only one single point, which can miss its top.", "host": {"name": "orthorhombic MoN", "structure": "MnP type, a distortion of the NiAs stacking, as a model of the hexagonal δ phase, which is unstable at 0 K in r²SCAN", "space_group": "Pnma (62)", "r²SCAN lattice constants, Å": [5.625, 2.857, 5.024], "r²SCAN bulk modulus, under a uniform stretch with no relaxation, GPa": 370, "supercell": "96 sites, about 10 Å or more from their images", "formation energy, eV per atom": {"r²SCAN": -0.5, "r²SCAN+rVV10": -0.58, "PBEsol": -0.61, "RPBE": -0.23}, "r²SCAN mean Bader charges, e": {"Mo": 1.46, "N": -1.46}}, "traps": "In r²SCAN, the Mo vacancy binds this guest by 1.58 eV. In r²SCAN, the N vacancy binds this guest by 2.16 eV. With vacancies in equilibrium, r²SCAN has at most about 10^-4 of the guests as interstitials at 400 °C. So a measured diffusivity would be that much lower, unless the guest moves faster with vacancies, which wasn't calculated. Such traps lower the effective diffusivity, but not the steady permeation by interstitials.", "values": {"migration barrier along [0 1 0], eV": {"static": {"r²SCAN": 0.53, "r²SCAN+rVV10": 0.6, "PBEsol": 1.01, "RPBE": 0.69}, "with zero-point energies": {"r²SCAN": 0.55, "r²SCAN+rVV10": 0.61, "PBEsol": 1.05, "RPBE": 0.73}}, "migration barrier within the (1 0 0) plane, eV": {"static": {"r²SCAN": 0.57, "r²SCAN+rVV10": 0.64, "PBEsol": 1.01, "RPBE": 0.69}, "with zero-point energies": {"r²SCAN": 0.6, "r²SCAN+rVV10": 0.67, "PBEsol": 1.05, "RPBE": 0.73}}, "migration barrier in all three dimensions, eV": {"static": {"r²SCAN": 0.58, "r²SCAN+rVV10": 0.64, "PBEsol": 1.18, "RPBE": 0.81}, "with zero-point energies": {"r²SCAN": 0.6, "r²SCAN+rVV10": 0.67, "PBEsol": 1.17, "RPBE": 0.79}}, "agreement": "r²SCAN, r²SCAN+rVV10, PBEsol and RPBE put the lowest static barrier from 0.53 to 1.01 eV, a spread of 91% of r²SCAN's value. Only r²SCAN is at its own minimum and saddle, which may explain part of that.", "diffusivity in the fastest direction": {"direction, in r²SCAN at 400 °C": "along [0 1 0]", "log₁₀ D, with D in m²/s": {"100 °C": {"r²SCAN": -13.5, "r²SCAN+rVV10": -14.3, "PBEsol": -20.3, "RPBE": -16.1}, "400 °C": {"r²SCAN": -10.1, "r²SCAN+rVV10": -10.5, "PBEsol": -13.9, "RPBE": -11.5}, "800 °C": {"r²SCAN": -8.6, "r²SCAN+rVV10": -8.8, "PBEsol": -10.9, "RPBE": -9.4}}, "activation energy at 400 °C, eV": {"r²SCAN": 0.55, "r²SCAN+rVV10": 0.62, "PBEsol": 1.07, "RPBE": 0.76}, "log₁₀ D₀ at 400 °C, with D₀ in m²/s": {"r²SCAN": -5.9, "r²SCAN+rVV10": -5.9, "PBEsol": -5.8, "RPBE": -5.8}}, "diffusivity in the slowest direction": {"direction, in r²SCAN at 400 °C": "along [1 0 0]", "log₁₀ D, with D in m²/s": {"100 °C": {"r²SCAN": -14.2, "r²SCAN+rVV10": -15.1, "PBEsol": -21.8, "RPBE": -16.9}, "400 °C": {"r²SCAN": -10.6, "r²SCAN+rVV10": -11.0, "PBEsol": -14.7, "RPBE": -12.1}, "800 °C": {"r²SCAN": -9.1, "r²SCAN+rVV10": -9.3, "PBEsol": -11.5, "RPBE": -9.9}}, "activation energy at 400 °C, eV": {"r²SCAN": 0.58, "r²SCAN+rVV10": 0.65, "PBEsol": 1.18, "RPBE": 0.8}, "log₁₀ D₀ at 400 °C, with D₀ in m²/s": {"r²SCAN": -6.3, "r²SCAN+rVV10": -6.2, "PBEsol": -5.9, "RPBE": -6.1}}, "r²SCAN's diffusivity of deuterium over that of H": {"100 °C": 1.02, "400 °C": 0.87, "800 °C": 0.78}, "log₁₀ of the permeability in the fastest direction, in atoms m⁻¹ s⁻¹": {"under H₂": {"100 °C": {"r²SCAN": -15.1, "r²SCAN+rVV10": -15.7, "PBEsol": -21.4, "RPBE": -19.6}, "400 °C": {"r²SCAN": 0.3, "r²SCAN+rVV10": 0.0, "PBEsol": -3.2, "RPBE": -2.2}, "800 °C": {"r²SCAN": 7.4, "r²SCAN+rVV10": 7.2, "PBEsol": 5.2, "RPBE": 5.9}}}}, "the lowest form, in r²SCAN": {"form": "The guest lies 1.64 Å from the nearest site, which is one of Mo.", "guest's nearest atoms' distances, Å": {"Mo": [1.68, 1.82, 1.82], "N": [1.86, 1.98, 1.98, 2.12]}, "guest's Bader charge, e": -0.16, "guest's Bader volume, Å³": 2.3, "quanta of the guest's vibrations, meV": [151, 154, 214], "relaxation volume, Å³": 2.8, "strain energy of the fixed cell, eV": 0.01, "atoms around the guest (x y z from it, Å)": "Mo -0.58 0.00 -1.58; Mo -0.61 -1.55 0.74; Mo -0.61 1.55 0.74; N 0.76 0.00 1.70; N 0.97 1.50 -0.84; N 0.97 -1.50 -0.84; N -2.12 0.00 -0.03; Mo 2.22 1.48 0.98; Mo 2.22 -1.48 0.98; Mo 2.23 0.00 -1.82; Mo -0.58 2.86 -1.55; Mo -0.58 -2.86 -1.55; N 0.72 2.86 1.72; N 0.72 -2.86 1.72; N -1.90 -1.43 2.50; N -1.90 1.43 2.50; N 0.73 0.00 -3.37; N -1.90 -1.43 -2.52; N -1.90 1.43 -2.52"}, "the highest saddle for travel along [0 1 0], in r²SCAN": {"on a hop in which": "the guest moves 1.69 Å", "form": "The guest lies 0.73 Å from the nearest site, which is one of N. Site with no atom of its own within 0.7 Å: N (0.7 Å from the guest). An atom of N (1.0 Å from the guest) lies off the sites, or shares one.", "guest's nearest atoms' distances, Å": {"N": [1.04]}, "guest's Bader charge, e": 0.16, "guest's Bader volume, Å³": 1.9, "quanta of the guest's vibrations across the path, meV": [188, 366], "relaxation volume, Å³": 5.5, "strain energy of the fixed cell, eV": 0.04, "atoms around the guest (x y z from it, Å)": "N -0.09 -0.04 1.04; Mo 1.37 0.01 -1.22; Mo -1.63 0.00 -0.88; N -0.18 -1.47 -1.76; N -0.22 1.36 -1.84; Mo -1.58 1.47 1.46; Mo -1.57 -1.55 1.43; Mo 1.29 1.48 1.77; Mo 1.29 -1.58 1.74; N -0.04 2.77 0.68; N 2.55 -1.49 -0.11; N 2.61 1.38 -0.11; N -0.04 -2.91 0.68; Mo 1.27 2.75 -1.07; Mo -1.56 2.73 -0.83; N -3.04 -1.48 -0.10; N -3.09 1.38 -0.10; Mo 1.26 -2.96 -1.07; Mo -1.56 -2.96 -0.82"}, "the highest saddle for travel within the (1 0 0) plane, in r²SCAN": {"on a hop in which": "the guest moves 1.78 Å", "form": "The guest lies 0.79 Å from the nearest site, which is one of N. Site with no atom of its own within 0.7 Å: N (0.8 Å from the guest). An atom of N (1.0 Å from the guest) lies off the sites, or shares one.", "guest's nearest atoms' distances, Å": {"N": [1.03]}, "guest's Bader charge, e": 0.2, "guest's Bader volume, Å³": 1.7, "quanta of the guest's vibrations across the path, meV": [199, 379], "relaxation volume, Å³": 5.4, "strain energy of the fixed cell, eV": 0.03, "atoms around the guest (x y z from it, Å)": "N -0.09 0.89 0.51; Mo -1.46 -0.90 -0.65; Mo 1.58 -0.91 -0.38; N -0.04 -2.16 0.42; N 0.10 -0.78 -2.11; Mo 1.51 0.64 1.95; Mo 1.49 2.18 -0.28; Mo -1.37 2.23 -0.57; Mo -1.35 0.74 2.28; N 0.19 2.12 -2.09; N 0.13 -0.75 2.91; N -2.66 -0.76 1.26; N 2.77 0.64 -1.29; N -2.82 0.70 -1.30; Mo -1.33 0.73 -2.80; Mo 1.49 -2.12 1.94; N 3.00 -0.76 1.19; Mo -1.33 -2.23 2.19; Mo 1.48 0.63 -3.09"}, "the highest saddle for travel in all three dimensions, in r²SCAN": {"on a hop in which": "the guest moves 0.95 Å", "form": "The guest lies 1.13 Å from the nearest site, which is one of N.", "guest's nearest atoms' distances, Å": {"N": [1.3]}, "guest's Bader charge, e": -0.03, "guest's Bader volume, Å³": 2.3, "quanta of the guest's vibrations across the path, meV": [145, 162], "relaxation volume, Å³": 4.5, "strain energy of the fixed cell, eV": 0.02, "atoms around the guest (x y z from it, Å)": "N -1.29 -0.02 -0.15; Mo 0.20 0.00 1.82; Mo 0.21 1.51 -1.09; Mo 0.21 -1.57 -1.06; N 1.49 -1.49 0.76; N 1.56 1.42 0.79; N 1.67 -0.03 -1.79; N -1.12 2.81 -0.03; Mo -2.65 0.02 1.46; N -1.30 -1.46 2.42; N -1.12 -2.90 -0.03; N -1.31 1.39 2.48; Mo -2.65 1.49 -0.79; Mo -2.64 -1.55 -0.77; N -1.32 -1.48 -2.54; N -1.30 1.44 -2.61; Mo 0.17 -0.07 -3.27; Mo 0.19 2.78 1.73; Mo 2.99 -0.10 1.48; Mo 3.01 1.34 -0.76; Mo 3.00 -1.39 -0.79; Mo 0.18 -2.93 1.73"}, "path": {"about": "These hops can be repeated without end, with any steps between forms that differ by under 0.35 Å, which are taken to have no barrier and aren't listed. Energies here are r²SCAN's with the quicker settings, which can be 0.1 eV or more off, over form A, which is the lowest. A form with no energy wasn't fully relaxed in DFT, and its shape may be a learned potential's.", "forms": {"A": {"energy, eV": 0.0, "form": "The guest lies 1.64 Å from the nearest site, which is one of Mo.", "guest's nearest atoms' distances, Å": {"Mo": [1.68, 1.82, 1.82], "N": [1.86, 1.98, 1.98, 2.12]}}, "B": {"energy, eV": 0.19, "form": "The guest lies 1.02 Å from the nearest site, which is one of N.", "guest's nearest atoms' distances, Å": {"N": [1.06]}}}, "hops": [{"from": "A", "to": "B", "in which": "the guest moves 1.18 Å", "top, eV": 0.35}, {"from": "B", "to": "B", "in which": "the guest moves 1.69 Å", "top, eV": 0.61}, {"from": "B", "to": "A", "in which": "the guest moves 1.18 Å", "top, eV": 0.35}]}, "run_times": ["a perfect crystal, relaxed in r²SCAN in VASP, 3 runs (1 to 8 atoms): 80 to 1,858 s each on 32 vCPUs (AMD EPYC).", "a perfect crystal, relaxed in PBEsol in VASP, 2 runs (1 to 8 atoms): 40 to 996 s each on 32 vCPUs (AMD EPYC).", "a perfect crystal, relaxed in RPBE in VASP, 2 runs (1 to 8 atoms): 49 to 1,323 s each on 32 vCPUs (AMD EPYC).", "a perfect crystal, relaxed in r²SCAN+rVV10 in VASP, 2 runs (1 to 8 atoms): 50 to 1,572 s each on 32 vCPUs (AMD EPYC).", "a reference gas, relaxed in r²SCAN in VASP, with its vibrations, 2 runs (2 atoms): 197 to 351 s each on 16 vCPUs (AMD EPYC).", "a reference gas, relaxed in PBEsol in VASP, with its vibrations, 2 runs (2 atoms): 131 to 195 s each on 16 vCPUs (AMD EPYC).", "a reference gas, relaxed in RPBE in VASP, with its vibrations, 2 runs (2 atoms): 90 to 185 s each on 16 vCPUs (AMD EPYC).", "a reference gas, relaxed in r²SCAN+rVV10 in VASP, with its vibrations, 2 runs (2 atoms): 550 to 1,448 s each on 16 vCPUs (AMD EPYC).", "single points in r²SCAN and r²SCAN+rVV10 in VASP, with Bader charges by critic2, and r²SCAN's levels on the fine mesh, 10 runs (96 to 97 atoms): 3,830 to 7,618 s each on 32 vCPUs (AMD EPYC, Intel Xeon).", "a PBEsol single point in VASP, on the coarse mesh, 10 runs (96 to 97 atoms): 389 to 715 s each on 16 vCPUs (AMD EPYC, Intel Xeon).", "a RPBE single point in VASP, on the coarse mesh, 10 runs (96 to 97 atoms): 489 to 736 s each on 16 vCPUs (AMD EPYC, Intel Xeon).", "a search for forms and paths with the learned potential PET-OMat-S 1.0, which only proposes structures (97 atoms): 1,278 s on 8 vCPUs (Intel Xeon).", "a search for forms and paths with the learned potential PET-MAD-S 1.6, which only proposes structures (97 atoms): 1,006 s on 8 vCPUs (Intel Xeon).", "the choice of the next runs, with any further paths from the learned potential PET-OMat-S 1.0, 7 runs: 2 to 235 s each on 4 vCPUs (AMD EPYC, Intel Xeon).", "a r²SCAN single point in VASP, to screen a proposed structure, 25 runs (97 atoms): 376 to 1,086 s each on 16 vCPUs (AMD EPYC, Intel Xeon).", "a r²SCAN relaxation in VASP, with the guest's force constants, 8 runs (97 atoms): 1,319 to 5,091 s each on 32 vCPUs (AMD EPYC, Intel Xeon).", "a r²SCAN search for a saddle in VASP, with the guest's force constants and a descent to its ends, 12 runs (97 atoms): 1,810 to 6,696 s each on 32 vCPUs (AMD EPYC, Intel Xeon).", "PBEsol single points in VASP, with and without spin, 2 runs (97 atoms): 1,158 to 1,211 s each on 16 vCPUs (AMD EPYC)."]}